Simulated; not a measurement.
{"formula": "ZnSe", "space_group": "F-43m", "property": "a dopant's or impurity's charge states, levels and formation energy", "of": {"defect": "Pb on Zn's site"}, "series": ["Guests on Zn's site in ZnSe (F-43m)", "Pb on Zn's site in different crystals"], "results": {"r²SCAN": {"method": {"name": "r²SCAN supercell at one k-point, searched from several starting structures in PBEsol, corrected for its size, and set against HSE06's band edges, with the energies of the states that are stable or nearly so from a larger supercell of 128 atoms", "program": "VASP 6.6.1 for the supercells and the alignment of the band edges, and our DFT code for the host's permittivities, gap in HSE06 and competing phases, with our own scripts for the search, the relaxations and the size correction", "known_error": "As it's run here, against 16 measured levels of s and p elements on a site (12 in Si or Ge), this method was 0.09 eV off on average, or 7% of the gap (34% at worst), where guessing mid-gap is 31% off. That passed our mark. It gave no value for 2 more. The tests of the method as it's run here weren't blind: the calculation, and our rules for which values count, were refined after results on those cases had been seen, though nothing was fitted to them. Formation energies were checked only for 8 interstitial 3d metals in Si, and were 0.43 eV (16%) from measured ones on average, and mostly too low.", "formation_energies": "They are VASP's, all raised by 0.02 eV, which is our DFT code's difference from it on single points at a charge of 0, each with its own elements. That is because VASP's PAW files here are lighter."}, "values": {"host_band_gap_in_HSE06_eV": 2.42, "stable_charges": [2, 1, 0], "further_charges_may_be_stable": true, "transition_levels": [{"charges": "+2/+1", "above_valence_band_eV": 0.36, "below_conduction_band_eV": 2.06}, {"charges": "+1/0", "above_valence_band_eV": 0.96, "below_conduction_band_eV": 1.46}], "formation_energy_with_fermi_level_at_valence_band_top_eV": {"+2": 0.19, "+1": 0.55, "0": 1.5}, "formation_energy_with_fermi_level_in_mid_gap_eV": 1.5, "growth_for_these_energies": {"favours_the_defect": "most", "chemical_potentials_from_elements_at_0_K_eV": {"Pb": -1.34, "Zn": -1.7}, "in_equilibrium_with": ["solid PbSe from the Materials Project"]}, "unpaired_electrons": {"+2": 0, "+1": 1, "0": 0}, "capture_of_a_carrier": {"charge_before": 1, "captures": "electron", "zero_phonon_line_eV": 1.46, "relaxation_energy_eV": 0.28, "mean_phonon_energy_meV": 23, "huang_rhys_factor": 12.1, "classical_barrier_to_nonradiative_capture_eV": 1.25, "emission_peak_if_radiative_eV": 1.18, "emission_width_at_300_K_eV": 0.29}}, "bader_charges": {"method": "Bader's partition of r²SCAN's density in our DFT code, on VASP's structures and spins, in units of e. They are usually much smaller than formal charges.", "by_the_cell's_charge": {"+2": {"guest": 1.03, "atom_that_it_replaces": 0.84, "nearest_neighbours": [{"element": "Se", "count": 4, "mean_charge": -0.66, "in_the_perfect_crystal": -0.84}]}, "+1": {"guest": 0.94, "atom_that_it_replaces": 0.84, "nearest_neighbours": [{"element": "Se", "count": 4, "mean_charge": -0.75, "in_the_perfect_crystal": -0.84}]}, "0": {"guest": 0.88, "atom_that_it_replaces": 0.84, "nearest_neighbours": [{"element": "Se", "count": 4, "mean_charge": -0.85, "in_the_perfect_crystal": -0.84}]}}}, "second_code": {"method": "Our DFT code repeated the stable states in r²SCAN as single points on VASP's structures and spins, with its own PAW files and its own energies of the elements. It then searched each for a lower electronic state, with the spin free and the atoms held. The structures, the band edges, any change in a larger supercell and any hydrogen-like estimate are taken from the first calculation, so those aren't checked.", "levels_above_valence_band": {"(+2/+1)": {"VASP_eV": 0.36, "dft_eV": 0.39, "difference_as_percent_of_the_gap": 1.0}, "(+1/0)": {"VASP_eV": 0.96, "dft_eV": 0.96, "difference_as_percent_of_the_gap": 0.2}}, "formation_energy_from_the_elements_in_mid_gap": {"VASP_eV": 1.84, "dft_eV": 1.86, "difference_as_percent": 1.3}, "search_by_charge": {"+2": "It found no state more than 0.05 eV lower.", "+1": "It found no state more than 0.05 eV lower.", "0": "It found no state more than 0.05 eV lower."}}, "g0w0": {"method": "Our DFT code ran G₀W₀ from r²SCAN, without spin–orbit coupling, on the host's own cell, with a k-mesh of 4×4×4, and on the defect's closed shells, with the supercell's 54 sites and one k-point. A closed shell's quasiparticle gives the level with the atoms held, and our own code corrects that for the cell's size, taking its charge as a point. VASP's energy of the relaxation that follows is added where an electron leaves, and subtracted where one arrives. A level that takes several electrons at once is the mean of its steps. These levels weren't converged in the cell's size or checked against measurements, and a d or f level can depend strongly on the functional from which G₀W₀ starts.", "host's_gap_eV": 2.77, "levels": {"(+2/+1)": {"r²SCAN's_level_as_percent_of_HSE06's_gap": 15, "G₀W₀'s_level_above_its_valence_band_eV": 0.55, "as_percent_of_its_gap": 20, "steps": [{"from_charge": 2, "to_charge": 1, "G₀W₀'s_level_with_the_atoms_held_eV": 0.99, "r²SCAN's_relaxation_energy_eV": 0.41, "change_in_a_larger_supercell_eV": -0.04}]}, "(+1/0)": {"r²SCAN's_level_as_percent_of_HSE06's_gap": 40, "G₀W₀'s_level_above_its_valence_band_eV": 1.12, "as_percent_of_its_gap": 40, "steps": [{"from_charge": 0, "to_charge": 1, "G₀W₀'s_level_with_the_atoms_held_eV": 0.88, "r²SCAN's_relaxation_energy_eV": 0.33, "change_in_a_larger_supercell_eV": -0.08}]}}}}, "HSE06": {"method": {"name": "HSE06 supercell at one k-point, with the atoms relaxed from where r²SCAN left them after a search in PBEsol, and corrected for its size, with r²SCAN's changes of energy in a larger supercell of 128 atoms", "program": "Our DFT code, after the semilocal runs in VASP 6.6.1, with our own scripts for the search, the relaxations and the size correction", "known_error": "As it's run here, against 18 measured levels of s and p elements on a site (13 in Si or Ge), this method was 0.08 eV off on average, or 9% of the gap (36% at worst), and mostly too high, where guessing mid-gap is 32% off. That passed our mark. The tests of the method as it's run here weren't blind: the calculation, and our rules for which values count, were refined after results on those cases had been seen, though nothing was fitted to them."}, "values": {"host_band_gap_eV": 2.42, "stable_charges": [2, 1, 0], "further_charges_may_be_stable": true, "transition_levels": [{"charges": "+2/+1", "above_valence_band_eV": 0.47, "below_conduction_band_eV": 1.95}, {"charges": "+1/0", "above_valence_band_eV": 0.98, "below_conduction_band_eV": 1.44}], "capture_of_a_carrier": {"charge_before": 1, "captures": "electron", "zero_phonon_line_eV": 1.44, "relaxation_energy_eV": 0.34, "mean_phonon_energy_meV": 23, "huang_rhys_factor": 14.8, "classical_barrier_to_nonradiative_capture_eV": 0.88, "emission_peak_if_radiative_eV": 1.1, "emission_width_at_300_K_eV": 0.32}}}, "DD-RSH-CAM": {"method": {"name": "DD-RSH-CAM supercell at one k-point, with the atoms relaxed from where r²SCAN left them after a search in PBEsol, and corrected for its size, with r²SCAN's changes of energy in a larger supercell of 128 atoms", "program": "Our DFT code, after the semilocal runs in VASP 6.6.1, with our own scripts for the search, the relaxations and the size correction", "known_error": "As it's run here, against 16 measured levels of s and p elements on a site (13 in Si or Ge), this method was 0.10 eV off on average, or 10% of the gap (42% at worst), and mostly too high, where guessing mid-gap is 31% off. That passed our mark. It gave no value for 2 more. The tests of the method as it's run here weren't blind: the calculation, and our rules for which values count, were refined after results on those cases had been seen, though nothing was fitted to them."}, "values": {"host_band_gap_eV": 3.08, "stable_charges": [2, 1, 0], "further_charges_may_be_stable": true, "transition_levels": [{"charges": "+2/+1", "above_valence_band_eV": 0.85, "below_conduction_band_eV": 2.23}, {"charges": "+1/0", "above_valence_band_eV": 1.34, "below_conduction_band_eV": 1.74}], "capture_of_a_carrier": {"charge_before": 1, "captures": "electron", "zero_phonon_line_eV": 1.74, "relaxation_energy_eV": 0.36, "mean_phonon_energy_meV": 23, "huang_rhys_factor": 15.8, "classical_barrier_to_nonradiative_capture_eV": 1.36, "emission_peak_if_radiative_eV": 1.39, "emission_width_at_300_K_eV": 0.33}}}}, "agreement": "The functionals r²SCAN, HSE06 and DD-RSH-CAM agree that this defect can turn positive (a donor level), and that it is stable at a charge of +2, +1 and 0. A level counts here however deep it is, and needn't dope the crystal. Further charges may be stable in each. Of the levels that can be compared, (+2/+1) differs most: r²SCAN, HSE06 and DD-RSH-CAM put it 15%, 19% and 28% of the way up their gaps, and differ by 13% of the gap. These results aren't independent: the hybrids start from r²SCAN's structures and spins, or from each other's, and try no other charge, and r²SCAN takes HSE06's band edges.", "formation_energy_from_the_elements_in_mid_gap": {"about": "The guest comes from its element at 0 K, and any atom that it replaces returns to its own, so no compound limits their chemical potentials. The Fermi level is in the middle of HSE06's gap, and each method has its own lowest charge there. The elements have r²SCAN's structures and magnetic orders in each method, but for weak moments and moves worth under 0.05 eV, and any change that r²SCAN found in a larger supercell is added in each. Unless it's noted otherwise, the r²SCAN and rev-vdW-DF2 values are VASP's, shifted by our DFT code's difference from it on single points in r²SCAN. The HSE06 value comes from the same code and supercells as its levels, with no dispersion forces. The rev-vdW-DF2 value comes from single points in VASP on r²SCAN's structures and spins, at each charge within 0.5 eV of the lowest in r²SCAN. HSE06's and rev-vdW-DF2's formation energies haven't been checked against measurements.", "r²SCAN": {"program": "VASP, shifted towards our DFT code", "charge": 0, "energy_eV": 1.86}, "HSE06": {"program": "our DFT code", "charge": 0, "energy_eV": 2.15, "by_charge_with_fermi_level_at_valence_band_top_eV": {"+2": 0.7, "+1": 1.17, "0": 2.15}}, "rev-vdW-DF2": {"program": "VASP, shifted towards our DFT code", "charge": 0, "energy_eV": 1.84}, "agreement": {"on_the_sign": "they agree", "spread_eV": 0.31, "spread_as_percent_of_the_mean_size": 16}}, "explaining_quantities": {"about": "These are for the first supercell, and the charges that came out stable, except those whose energy is only an estimate. Each functional relaxes from the last one's structure, and stops once it's predicted to gain under 8 meV more (16 in r²SCAN, after its first step), so distances may be a few hundredths of an Å off its own minimum, or still the last one's. One k-point can split bonds that should be equal, by as much as 6% for a soft centre in a narrow gap, and so a splitting of that size doesn't show a real distortion. A guest's move off its site may be false too. Orbitals are Kohn–Sham ones at the supercell's one k-point, which misses the band edges, and count from that functional's own valence-band top with no correction for the cell's charge, so they aren't transition levels. The nearest atoms needn't all be bonded.", "host_band_edges_on_r²SCAN's_structure_with_the_mean_potentials_aligned": {"r²SCAN": {"valence_band_top_eV": 0.0, "conduction_band_bottom_eV": 1.86}, "HSE06": {"valence_band_top_eV": -0.34, "conduction_band_bottom_eV": 2.08}}, "host_static_permittivity_in_r²SCAN_principal_values": [9.5, 9.5, 9.5], "r²SCAN": {"moments_and_shares": "within VASP's atomic spheres", "nearest_atoms_of_the_replaced_atom_Å": {"Se": [2.45, 2.45, 2.46, 2.46]}, "by_charge": {"+2": {"nearest_atoms_Å": {"Se": [2.64, 2.64, 2.64, 2.64]}, "guest_off_its_site_Å": 0.08, "largest_move_of_a_host_atom_Å": 0.24, "the_cell's_moment_μB": 0, "highest_filled_orbital": {"eV": -0.16, "percent_on_the_guest": 0}, "lowest_empty_orbital": {"eV": 0.69, "percent_on_the_guest": 23}}, "+1": {"no_atom_moved_in_this_functional": true, "nearest_atoms_Å": {"Se": [2.75, 2.75, 2.76, 2.76]}, "guest_off_its_site_Å": 0.06, "largest_move_of_a_host_atom_Å": 0.35, "the_cell's_moment_μB": 1, "moment_on_the_guest_μB": 0.11, "highest_filled_orbital": {"eV": 0.46, "percent_on_the_guest": 19}, "lowest_empty_orbital": {"eV": 0.9, "percent_on_the_guest": 20}}, "0": {"no_atom_moved_in_this_functional": true, "nearest_atoms_Å": {"Se": [2.81, 2.81, 2.82, 2.83]}, "guest_off_its_site_Å": 0.27, "largest_move_of_a_host_atom_Å": 0.54, "the_cell's_moment_μB": 0, "highest_filled_orbital": {"eV": 0.78, "percent_on_the_guest": 19}, "lowest_empty_orbital": {"eV": 2.9, "percent_on_the_guest": 2}}}}, "HSE06": {"moments_and_shares": "Hirshfeld's and Voronoi's, in our DFT code", "nearest_atoms_of_the_replaced_atom_Å": {"Se": [2.45, 2.45, 2.46, 2.46]}, "by_charge": {"+2": {"nearest_atoms_Å": {"Se": [2.63, 2.63, 2.63, 2.63]}, "guest_off_its_site_Å": 0.08, "largest_move_of_a_host_atom_Å": 0.23, "the_cell's_moment_μB": 0, "highest_filled_orbital": {"eV": -0.21, "percent_on_the_guest": 0}, "lowest_empty_orbital": {"eV": 1.35, "percent_on_the_guest": 19}}, "+1": {"nearest_atoms_Å": {"Se": [2.73, 2.73, 2.74, 2.74]}, "guest_off_its_site_Å": 0.05, "largest_move_of_a_host_atom_Å": 0.32, "the_cell's_moment_μB": 1, "moment_on_the_guest_μB": 0.12, "highest_filled_orbital": {"eV": 0.68, "percent_on_the_guest": 16}, "lowest_empty_orbital": {"eV": 1.52, "percent_on_the_guest": 17}}, "0": {"nearest_atoms_Å": {"Se": [2.77, 2.78, 2.8, 2.82]}, "guest_off_its_site_Å": 0.25, "largest_move_of_a_host_atom_Å": 0.52, "the_cell's_moment_μB": 0, "highest_filled_orbital": {"eV": 0.95, "percent_on_the_guest": 16}, "lowest_empty_orbital": {"eV": 3.51, "percent_on_the_guest": 4}}}}, "DD-RSH-CAM": {"moments_and_shares": "Hirshfeld's and Voronoi's, in our DFT code", "nearest_atoms_of_the_replaced_atom_Å": {"Se": [2.45, 2.45, 2.46, 2.46]}, "by_charge": {"+2": {"nearest_atoms_Å": {"Se": [2.62, 2.62, 2.62, 2.62]}, "guest_off_its_site_Å": 0.08, "largest_move_of_a_host_atom_Å": 0.22, "the_cell's_moment_μB": 0, "highest_filled_orbital": {"eV": -0.22, "percent_on_the_guest": 0}, "lowest_empty_orbital": {"eV": 1.91, "percent_on_the_guest": 20}}, "+1": {"nearest_atoms_Å": {"Se": [2.73, 2.73, 2.74, 2.74]}, "guest_off_its_site_Å": 0.06, "largest_move_of_a_host_atom_Å": 0.33, "the_cell's_moment_μB": 1, "moment_on_the_guest_μB": 0.13, "highest_filled_orbital": {"eV": 0.83, "percent_on_the_guest": 17}, "lowest_empty_orbital": {"eV": 2.06, "percent_on_the_guest": 18}}, "0": {"nearest_atoms_Å": {"Se": [2.79, 2.8, 2.8, 2.81]}, "guest_off_its_site_Å": 0.3, "largest_move_of_a_host_atom_Å": 0.54, "the_cell's_moment_μB": 0, "highest_filled_orbital": {"eV": 1.09, "percent_on_the_guest": 17}, "lowest_empty_orbital": {"eV": 4.12, "percent_on_the_guest": 9}}}}}, "structure": {"host": {"relaxed_in": "r²SCAN", "relaxed_by": "our DFT code", "cell": {"a": 5.667}, "sites": [["Zn", "4a", 0, 0, 0], ["Se", "4c", 0.25, 0.25, 0.25]], "starting_structure": "a measured one from the Crystallography Open Database"}, "defect_in_r²SCAN": {"supercell_vectors_Å": [[-8.5, 0.0, 8.5], [0.0, 8.5, 8.5], [-8.5, 8.5, 0.0]], "the_16_nearest_atoms_from_the_guest_by_charge_Å": {"+2": [["Se", -1.56, 1.45, -1.56], ["Se", 1.56, 1.44, 1.57], ["Se", 1.5, -1.59, -1.48], ["Se", -1.47, -1.59, 1.5], ["Zn", -2.91, 2.84, 0.06], ["Zn", 0.07, 2.83, -2.91], ["Zn", 2.92, 2.83, -0.05], ["Zn", -0.05, 2.83, 2.92], ["Zn", -2.88, -0.03, 2.89], ["Zn", 2.89, -0.02, -2.88], ["Zn", -2.91, -0.17, -2.91], ["Zn", 2.91, -0.17, 2.91], ["Zn", -2.87, -2.96, -0.06], ["Zn", -0.07, -2.97, -2.87], ["Zn", 2.89, -2.96, 0.09], ["Zn", 0.09, -2.97, 2.89]], "+1": [["Se", 1.58, -1.63, -1.56], ["Se", -1.56, -1.63, 1.58], ["Se", 1.62, 1.55, 1.62], ["Se", -1.61, 1.56, -1.61], ["Zn", 0.05, 2.84, -2.89], ["Zn", -2.89, 2.84, 0.05], ["Zn", -0.04, 2.84, 2.91], ["Zn", 2.91, 2.84, -0.03], ["Zn", -2.88, -0.11, -2.88], ["Zn", -2.88, -0.02, 2.89], ["Zn", 2.89, -0.02, -2.88], ["Zn", 2.89, -0.11, 2.89], ["Zn", -2.87, -2.93, -0.03], ["Zn", -0.03, -2.93, -2.87], ["Zn", 2.88, -2.93, 0.05], ["Zn", 0.05, -2.93, 2.88]], "0": [["Se", -1.79, -1.37, 1.68], ["Se", 1.66, -1.43, -1.77], ["Se", 1.47, 1.83, 1.55], ["Se", -1.6, 1.77, -1.52], ["Zn", 2.82, -2.64, -0.02], ["Zn", -0.11, -2.62, 2.89], ["Zn", -0.09, -2.65, -2.91], ["Zn", 2.76, 0.24, 2.85], ["Zn", -2.99, -2.63, 0.01], ["Zn", 2.84, 0.31, -2.93], ["Zn", -2.93, 0.23, -2.85], ["Zn", 2.77, 3.12, -0.03], ["Zn", -3.0, 0.3, 2.91], ["Zn", -0.06, 3.1, -2.85], ["Zn", -0.13, 3.1, 2.85], ["Zn", -2.92, 3.08, 0.03]]}}}, "notes": {"on all the methods": ["Charges from +2 to 0 were calculated, in a supercell of 54 atoms whose images lie 12.0 Å apart. There, at one mean-value k-point, away from Γ, VASP relaxed 31 defect structures with PBEsol, and then, with r²SCAN, the best at each charge that the defect held. A relaxation stops, often at its first step in the second functional, once it is predicted to gain under 4 meV more in the first or 8 meV in the second (16 after its first step), and that gain is counted. One that runs out of steps may have up to 50 meV left. The size correction (after Kumagai and Oba) uses a static permittivity of 9.5. Of the structures in PBEsol, 20 began from random distortions, at charges of +2, +1 and 0. Where PBEsol left other forms near the best there, the lowest few were relaxed in r²SCAN too. That stage found no clearly lower state that is counted.", "Spin–orbit coupling is left out, and could move a level in the 6p shell of Pb by half an eV or more, though hardly one in its 6s shell. No run was made at a negative charge, since the search stops where PBEsol shows no level of the defect's own for more electrons, so such a state isn't ruled out.", "Only the nearest neighbours are listed, so longer bonds may be left out.", "Every value leaves out spin–orbit coupling, which in r²SCAN narrows the host's gap by 0.12 eV (7%).", "The host was relaxed with its symmetry kept. On a coarser k-mesh that both codes took, VASP's gap with the supercell's PAW files differs from our DFT code's in HSE06 by −0.020 eV (−0.8%), and in DD-RSH-CAM by −0.033 eV (−1.1%).", "DD-RSH-CAM's share of exact exchange comes from the electronic permittivity in r²SCAN, and wasn't made self-consistent. Fitted to the screening in the random-phase approximation on r²SCAN's bands, its inverse range is 1.23 Å⁻¹.", "The search can still miss a lower structure. In 91 settled defects of a random sample, twelve further random starting structures at each charge that they held lowered the least energy at some Fermi level by over 0.1 eV in 11, in r²SCAN's first supercell. The median of those falls was 0.4 eV (17% of the gap), and the largest 1.9 eV. Counting unstable charges too, 27 of 424 states fell by over 0.1 eV. This record's values include no such further random structures.", "To scale any error here, 0.1 eV is 4.1% of this crystal's gap in HSE06. The tests and other runs of ours that the methods' notes cite mostly used earlier builds of the programs."], "on r²SCAN": ["Aligned by the mean electrostatic potential, HSE06's valence-band top lies 0.34 eV below r²SCAN's, and its conduction-band bottom 0.22 eV above r²SCAN's, whose gap is 1.86 eV with the supercell's settings. Unless it is said below, a deep level stays put while those edges move, so its depth changes by that edge's shift.", "With r²SCAN, VASP also relaxed the states that are stable or nearly so in a larger supercell, of 128 atoms whose images lie 16.0 Å apart, and corrected them likewise. That changed their energies by −0.02 eV at +2, −0.06 eV at +1 and −0.15 eV at 0. The results include those changes, while the structures and the relaxation that follows a capture are the first cell's. Any other charge takes the change of the nearest one that was repeated. Counting from the valence-band top, the first cell alone gave (+2/+1) at 0.40 eV; (+1/0) at 1.04 eV. A still larger cell might move the formation energy by up to as much again, either way.", "At a charge of +2, it has 4 Se at 2.64 Å, where Zn had 4 Se at 2.45 Å. At a charge of +1, with one unpaired electron and 87% of the atoms' spin on four Se and one Pb, it has 4 Se at 2.76 Å, where Zn had 4 Se at 2.45 Å. At a charge of 0, it has 4 Se at 2.82 Å, where Zn had 4 Se at 2.45 Å, and lies 0.3 Å off the site.", "At a charge of +1 the defect can capture an electron from the conduction-band bottom, which frees 1.46 eV. The atoms then move, by 5.0 amu^½ Å in mass-weighted distance, and give 0.28 eV to phonons, so the emission peaks at 1.18 eV. Of that relaxation, 0.09 eV is the correction for the cell's size, mostly for the ions' polarisation beyond it. The motion and its forces are only those within the cell. By the forces that set off that motion, the phonons' mean energy is 23 meV, and so the Huang–Rhys factor is 12. That makes the band 0.19 eV wide at half its height in the cold, and 0.29 eV at 300 K. The two states' parabolas cross 1.3 eV up, which is the classical barrier to capture without light. Any error in HSE06's gap passes into these energies. Stiff modes rule the phonons' mean energy, so the Huang–Rhys factor is a lower bound. In our tests of an earlier version of this method in GaN, emission peaks were 0.15 to 0.9 eV too low, or 4 to 26% of its gap.", "HSE06 often makes so wide a gap too narrow, by a few tenths of an eV or, in the widest, by over 2 eV, so levels may lie further from one edge or both than is given, and one just inside the true gap may be missed. The edges' error also passes into the formation energies of charged states, and of those with a shallow or localised carrier.", "The chemical potentials rest on energies at 0 K in r²SCAN, by our DFT code, of the elements, the host and any competing phases, each relaxed within its symmetry and searched for lower magnetic states in small cells. Those phases were picked from lists of known and predicted crystals by earlier calculations and learned potentials' estimates, so one may have been missed. Unmeasured cells that seem to be only the host with a little of the guest weren't counted.", "The formation energy depends only on the difference between the two chemical potentials, and other pairs may give the same."], "on HSE06": ["Our DFT code then relaxed the perfect cell and three of the defect's structures in HSE06, on the same lattice. The perfect cell's atoms hardly moved. The valence-band top is the perfect cell's highest level, moved by HSE06's step from its k-point to the true top, and the gap of 2.4 eV is HSE06's by our DFT code.", "At each structure's end our DFT code searched for a lower electronic state, with the net spin free. The atoms were held in that search, so it can miss a state that is lower only once they have moved. For the states that count it found none more than 0.03 eV lower.", "With r²SCAN, VASP also relaxed the states that are stable or nearly so in a larger supercell, of 128 atoms whose images lie 16.0 Å apart, and corrected them likewise. That changed their energies by −0.02 eV at +2, −0.06 eV at +1 and −0.15 eV at 0. HSE06 wasn't run in that cell, and its energies at those charges are given the same changes. Any other charge takes the change of the nearest one that was repeated.", "As the Fermi level rises through the gap, the defect's charge goes from +2 to +1, then 0. (+2/+1) lies 0.47 eV above the valence-band top and 1.95 eV below the conduction-band bottom. (+1/0) lies 0.98 eV above the valence-band top and 1.44 eV below the conduction-band bottom. No negative state was found to be stable in the gap.", "Counting from the valence-band top, the study from r²SCAN's energies, in the same gap, has (+2/+1) at 0.36 eV; (+1/0) at 0.96 eV.", "At a charge of +2, it has 4 Se at 2.63 Å, where Zn had 4 Se at 2.45 Å. At a charge of +1, with one unpaired electron and 82% of the atoms' spin on four Se and one Pb, it has 4 Se at 2.73 Å, where Zn had 4 Se at 2.45 Å. At a charge of 0, it has 4 Se at 2.77 to 2.82 Å, where Zn had 4 Se at 2.45 Å.", "The defect's own relaxation in HSE06 gained 0.00 eV at +2, 0.01 eV at +1 and 0.00 eV at 0.", "At a charge of +1 the defect can capture an electron from the conduction-band bottom, which frees 1.44 eV. The atoms then move, by 6.0 amu^½ Å in mass-weighted distance, and give 0.34 eV to phonons, so the emission peaks at 1.10 eV. Of that relaxation, 0.09 eV is the correction for the cell's size, mostly for the ions' polarisation beyond it. The motion and its forces are only those within the cell. By the forces that set off that motion, the phonons' mean energy is 23 meV, and so the Huang–Rhys factor is 15. That makes the band 0.21 eV wide at half its height in the cold, and 0.32 eV at 300 K. The two states' parabolas cross 0.88 eV up, which is the classical barrier to capture without light. Any error in HSE06's gap passes into these energies. Stiff modes rule the phonons' mean energy, so the Huang–Rhys factor is a lower bound. This hybrid's light, as it's calculated here, wasn't checked against measurement.", "HSE06 often makes so wide a gap too narrow, by a few tenths of an eV or, in the widest, by over 2 eV, so levels may lie further from one edge or both than is given, and one just inside the true gap may be missed."], "on DD-RSH-CAM": ["Our DFT code then relaxed the perfect cell and three of the defect's structures in DD-RSH-CAM, on the same lattice. The perfect cell's atoms hardly moved. The valence-band top is the perfect cell's highest level, moved by DD-RSH-CAM's step from its k-point to the true top, and the gap of 3.1 eV is DD-RSH-CAM's by our DFT code. DD-RSH-CAM's share of exact exchange falls from 100% at short range to 16% at long range, which is the inverse of the crystal's electronic permittivity, and is half way between at 0.4 Å.", "At each structure's end our DFT code searched for a lower electronic state, with the net spin free. The atoms were held in that search, so it can miss a state that is lower only once they have moved. For the states that count it found none more than 0.03 eV lower.", "With r²SCAN, VASP also relaxed the states that are stable or nearly so in a larger supercell, of 128 atoms whose images lie 16.0 Å apart, and corrected them likewise. That changed their energies by −0.02 eV at +2, −0.06 eV at +1 and −0.15 eV at 0. DD-RSH-CAM wasn't run in that cell, and its energies at those charges are given the same changes. Any other charge takes the change of the nearest one that was repeated.", "As the Fermi level rises through the gap, the defect's charge goes from +2 to +1, then 0. (+2/+1) lies 0.85 eV above the valence-band top and 2.23 eV below the conduction-band bottom. (+1/0) lies 1.34 eV above the valence-band top and 1.74 eV below the conduction-band bottom. No negative state was found to be stable in the gap.", "Counting from the valence-band top, the study from r²SCAN's energies, in HSE06's gap of 2.4 eV, has (+2/+1) at 0.36 eV; (+1/0) at 0.96 eV. That puts (+2/+1) 2.06 eV and (+1/0) 1.46 eV below HSE06's conduction-band bottom.", "At a charge of +2, it has 4 Se at 2.62 Å, where Zn had 4 Se at 2.45 Å. At a charge of +1, with one unpaired electron and 83% of the atoms' spin on four Se and one Pb, it has 4 Se at 2.73 Å, where Zn had 4 Se at 2.45 Å. At a charge of 0, it has 4 Se at 2.80 Å, where Zn had 4 Se at 2.45 Å, and lies 0.3 Å off the site.", "The defect's own relaxation in DD-RSH-CAM gained 0.01 eV at +2, 0.02 eV at +1 and 0.01 eV at 0.", "At a charge of +1 the defect can capture an electron from the conduction-band bottom, which frees 1.74 eV. The atoms then move, by 6.8 amu^½ Å in mass-weighted distance, and give 0.36 eV to phonons, so the emission peaks at 1.39 eV. Of that relaxation, 0.09 eV is the correction for the cell's size, mostly for the ions' polarisation beyond it. The motion and its forces are only those within the cell. By the forces that set off that motion, the phonons' mean energy is 23 meV, and so the Huang–Rhys factor is 16. That makes the band 0.21 eV wide at half its height in the cold, and 0.33 eV at 300 K. The two states' parabolas cross 1.4 eV up, which is the classical barrier to capture without light. Any error in DD-RSH-CAM's gap passes into these energies. Stiff modes rule the phonons' mean energy, so the Huang–Rhys factor is a lower bound. This hybrid's light, as it's calculated here, wasn't checked against measurement."]}, "run_times": ["HSE06 single point, with a search for lower states, in our DFT code, 2 runs (54 atoms): 82 to 165 s each on 8 vCPUs (AMD EPYC).", "HSE06 relaxation, with a search for lower states, in our DFT code, 5 runs (54 atoms): 67 to 552 s each on 8 vCPUs (AMD EPYC, Intel Xeon).", "HSE06 band edges of the host in our DFT code (2 atoms): 4 s on 16 vCPUs (AMD EPYC).", "DD-RSH-CAM single point, with a search for lower states, in our DFT code, 2 runs (54 atoms): 89 to 207 s each on 8 vCPUs (AMD EPYC).", "DD-RSH-CAM relaxation, with a search for lower states, in our DFT code, 5 runs (54 atoms): 143 to 617 s each on 8 vCPUs (AMD EPYC, Intel Xeon).", "DD-RSH-CAM band edges of the host in our DFT code (2 atoms): 8 s on 16 vCPUs (AMD EPYC).", "HSE06 single point of a reference in our DFT code, 2 runs (1 to 2 atoms): 15 s each on 8 vCPUs (AMD EPYC).", "r²SCAN single point, with a search for lower states, in our DFT code, 4 runs (54 atoms): 35 to 187 s each on 8 vCPUs (AMD EPYC, Intel Xeon).", "r²SCAN single point of a reference in our DFT code, 2 runs (1 to 2 atoms): 4 s each on 8 vCPUs (AMD EPYC).", "G₀W₀ of the host in our DFT code (2 atoms): 6 s on 16 vCPUs (AMD EPYC).", "G₀W₀ of a doped supercell in our DFT code, 2 runs (54 atoms): 77 to 105 s each on 16 vCPUs (AMD EPYC, Intel Xeon)."]}